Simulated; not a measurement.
{"formula": "Ca2MnGaO5", "space_group": "Ima2", "property": "magnetic ground state among collinear orders", "method": {"name": "r²SCAN", "program": "dft", "known_error": "On oxides and halides that come out as metals without a U in our tests, it told rightly whether a magnet has a net moment or is an antiferromagnet in 25 of 44, and gave moments to 32 of 38 that have no magnetic order. Its competing phases and elements may have used any of our builds. Put on one zero, their energies agreed within 0.13 meV per atom in nine of ten, but about one magnetic run in fifty ended in another state."}, "notes": ["The moments are spins alone, and a site's is that within a sphere whose radius is about 0.4 of its atom's shortest bond.", "A label such as O2 counts that element's sites, in the structure's order.", "The polarisation is averaged over about 0.1 eV.", "Without a U, r²SCAN can turn an insulating oxide or halide with moments into a metal.", "r²SCAN can give a metal moments that are too large, or that the real one lacks, and can choose the wrong order."], "caution": "Some of these results are doubtful; see the notes after them.", "values": {"magnetic_order": "ferromagnetic", "kind_of_order_is_decided_in_this_method": false, "net_moment_μB_per_formula_unit": 4.0, "magnetisation_T": 0.42, "site_moments_μB": {"Mn": 3.29, "O2": 0.04, "O3": 0.03}, "spin_polarisation_at_fermi_level_percent": 100, "whole_band_gap_of_the_insulating_spin_eV": 3.14, "list_of_orders": [{"order": "parallel spins", "energy_meV_per_magnetic_atom": 0}, {"order": "spins opposed in none of the Mn–Mn pairs at 3.84 Å and half at 7.46 Å", "energy_meV_per_magnetic_atom": 4.5}, {"order": "spins opposed in none of the Mn–Mn pairs at 3.84 Å and all at 7.46 Å", "energy_meV_per_magnetic_atom": 12.7}, {"order": "spins opposed in half of the Mn–Mn pairs at 3.84 Å and half at 7.46 Å", "energy_meV_per_magnetic_atom": 52}, {"order": "spins opposed in all of the Mn–Mn pairs at 3.84 Å and all at 7.46 Å", "energy_meV_per_magnetic_atom": 71}]}, "structure": {"cell": {"a": 14.921, "b": 5.546, "c": 5.308}, "sites": [["Ca", "8c", 0.1087, 0.0273, 0], ["Mn", "4a", 0, 0, 0.4887], ["Ga", "4b", 0.25, 0.5681, 0.0325], ["O", "4b", 0.25, 0.6219, 0.3859], ["O", "8c", 0.0129, 0.746, 0.2401], ["O", "8c", 0.1432, 0.0703, 0.4537]], "relaxed_in": "r²SCAN", "starting_structure": "a calculated one from the Materials Project"}, "ground_state": {"method": "r²SCAN", "program": "dft", "energy_above_hull_meV_per_atom": 0}, "notes_on_the_results": {"notes": ["By their coarse meshes of k-points, the list's energies can be several meV off.", "The magnetic order is undecided, since the lowest states are too close to rank with confidence. One of them has opposed spins and no net moment, and the values are for another. The pairs that O bridges at over 140° are Mn–O–Mn at 3.84 Å (169°).", "This is the lowest state found from nine collinear starts. The list's distances and energies, per Mn, are from rougher runs with fewer k-points, on the structure relaxed from parallel spins. With the two compared states relaxed and with the full k-points, the best other state of short period (spins opposed in all of the pairs at 3.84 Å and all at 7.46 Å) lies 8.6 meV per Mn higher. An order that turns over less often, as with two layers up and two down, or unevenly, as with one spin in four, lies closer to parallel spins, at +3.7 meV per Mn with the full k-points, but isn't counted as the best other state. The list leaves out further states, from +52 up.", "The best other state, which lay at +71 meV per Mn in the rougher runs, has relaxed into a structure that differs from the ground state's by a strain of up to 3.0% and shifts of up to 0.05 Å. A start with parallel spins that is relaxed from there reaches no clearly lower form.", "It is a half-metal, with its gap in the minority spin."]}}